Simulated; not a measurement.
{"formula": "BaMgF4", "space_group": "Cmc2_1", "property": "relaxed structure and ground state", "method": {"name": "MS2", "program": "VASP 6.6.1", "in_general": "The crystal is relaxed with density functional theory in VASP, a plane-wave PAW code, using MS2, a meta-GGA functional, with spin. DFT starts from a learned potential's guess (PET-MAD or PET-OMat) where that lies near the starting structure, and from the starting structure too where the guess goes far. A few collinear magnetic orders are tried wherever a moment survives, and the relaxation keeps the starting symmetry unless such an order lowers it. All this is at 0 K, for perfectly ordered crystals, without zero-point energy, spin–orbit coupling, a Hubbard U or long-range dispersion forces. VASP gives the energies, forces and stresses, and our own optimiser moves the atoms and the cell, with the stress corrected for the finite cutoff. In our tests, runs on one structure settled in states up to 0.17 eV per atom apart, and volumes were up to 8% too small."}, "values": {"volume_Å3_per_atom": 14.5, "density_g_per_cm3": 4.53, "formation_energy_eV_per_atom": -3.719, "band_gap_eV": 7.56, "least_direct_gap_eV": 7.63, "magnetic_order": "none"}, "structure": {"cell": {"a": 4.109, "b": 14.539, "c": 5.826}, "sites": [["Ba", "4a", 0, 0.149, 0], ["Mg", "4a", 0, 0.4152, 0.0396], ["F", "4a", 0, 0.0784, 0.5505], ["F", "4a", 0, 0.3039, 0.2322], ["F", "4a", 0, 0.3355, 0.7731], ["F", "4a", 0, 0.4737, 0.353]], "relaxed_in": "MS2", "starting_structure": "a measured one from the Crystallography Open Database", "before_relaxation": {"space_group": "Cmc2_1", "cell": {"a": 4.127, "b": 14.515, "c": 5.82}, "sites": [["Ba", "4a", 0, 0.1483, 0], ["Mg", "4a", 0, 0.4145, 0.0342], ["F", "4a", 0, 0.0789, 0.5434], ["F", "4a", 0, 0.3045, 0.2297], ["F", "4a", 0, 0.3347, 0.7692], ["F", "4a", 0, 0.4755, 0.345]]}}, "measured": ["Measured at 250 K: a = 4.127 Å, b = 14.515 Å and c = 5.820 Å (Posse et al., Acta Crystallographica B, 2009; COD 2104451). The relaxed volume is 0.2% smaller. In the measured cell, the relaxed fractional coordinates put every atom within 0.04 Å of its measured place."], "notes_on_the_results": {"notes": ["Relaxed BaMgF₄: space group Cmc2_1, 12 atoms in the primitive cell, 14.50 Å³ per atom, 4.53 g/cm³", "Neighbours: Ba has 11 F at 2.61 to 3.37 Å [2 more F at 3.87 Å]. Mg has 6 F at 1.94 to 2.06 Å [MgF₆ octahedron, angles 80 to 99°]. F1 has 2 Mg at 2.06 Å (174° apart) and 3 Ba (1 at 2.81, 1 at 3.32 and 1 at 3.37 Å). F2 has 1 Mg at 1.97 Å and 3 Ba (1 at 2.63 and 2 at 2.67 Å). F3 has 1 Mg at 1.94 Å and 3 Ba (2 at 2.61 and 1 at 3.02 Å). F4 has 2 Mg at 1.95 and 2.01 Å (149° apart) and 2 Ba at 2.85 Å. The shortest Ba–Mg distance is 3.51 Å and Mg–Mg 3.82 Å.", "Formation energy: −3.719 eV per atom, from bcc Ba (space group Im-3m), hcp Mg (space group P6_3/mmc) and F₂ molecules.", "Magnetism: no moments survive from a start with parallel spins.", "Band gap (MS2): 7.56 eV, indirect, from a point near k = (0.47, 0.03, 0) to Γ. The least direct gap is 7.63 eV, at Γ. Here k is in the reciprocal axes of the conventional cell."]}, "run_times": {"this_calculation": ["VASP, MS2 single point, 2 runs (12 atoms): 2.7 min (36 k-points, spin-polarised, light settings) and 4.1 min (144 k-points) on 4 vCPUs (Intel Xeon).", "The learned potential PET-OMat, finite-difference Hessian to precondition DFT's relaxation (12 atoms): 11 s on 4 vCPUs (AMD EPYC).", "VASP, MS2 relaxation (12 atoms, 36 k-points, 3 steps): 4.0 min on 4 vCPUs (Intel Xeon).", "VASP, MS2 single point with band energies (12 atoms, 48 k-points, bands at 108 k-points): 12 min on 4 vCPUs (Intel Xeon).", "Together these used 92 vCPU-minutes."]}}